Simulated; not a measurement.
{"formula": "Cs4SnS4", "space_group": "P4_2/nmc", "property": "Mössbauer parameters", "of": {"nucleus": "119Sn"}, "method": {"name": "r²SCAN+rVV10", "program": "dft", "known_error": "In our tests its isomer shifts missed 27 measured ones by 0.12 mm/s on average, and its splittings were typically a quarter off, and too large for tin(II)."}, "notes": ["The parameters are for atoms at rest. Velocities are for the γ ray of 23.87 keV. The splitting has the sign of eQVzz, for the excited level's tabulated quadrupole moment Q of −132 mb (Stone, IAEA, INDC(NDS)-0833, 2021).", "The isomer shift is against CaSnO₃ or SnO₂, from the density at the nucleus by a straight line that is fitted to the measured shifts of 27 sites. How well it ranks similar crystals hasn't been tested.", "Spin–orbit coupling is left out, which can move the gradients at and beside Sn. In our tests it moved some heavy elements' by next to nothing, and Bi's in Bi₂Se₃ by over half.", "The remaining notes are on the crystal's structure and ground state.", "The gap in r²SCAN+rVV10 is typically 20 to 30% too narrow, by our tests."], "caution": "The crystal's structure or ground state is in some doubt; see the notes after the results.", "values": {"sites": {"Sn": {"isomer_shift_mm_per_s": 1.25, "quadrupole_splitting_mm_per_s": -0.08, "Vzz_1e21_V_per_m2": 0.96, "asymmetry": 0, "Vzz_axis": "along c"}}}, "structure": {"origin_choice": 2, "cell": {"a": 9.628, "c": 7.36}, "sites": [["Cs", "8g", 0.25, 0.0299, 0.6022], ["Sn", "2a", 0.75, 0.25, 0.75], ["S", "8g", 0.25, 0.5434, 0.0671]], "relaxed_in": "r²SCAN+rVV10", "starting_structure": "a calculated one from the Alexandria database"}, "ground_state": {"method": "r²SCAN+rVV10", "program": "dft", "energy_above_hull_meV_per_atom": 14, "magnetic_order": "none"}, "notes_on_the_results": {"notes": ["By Löwdin's projections, Sn's valence shell holds 1.10 s and 2.03 p electrons, of which the p orbital along the axis of Vzz holds 0.67 electrons, and the two across it 0.68 each on average. These counts move charge from anions to cations, so they compare only between sites with like neighbours, and to about 0.03 electron. In our tests an imbalance of under 0.2 electron followed the gradient poorly. In a few test crystals an s electron was worth about +3.6 mm/s of shift, and a p electron −0.4.", "The remaining notes are on the crystal's structure and ground state.", "The crystal lies 14 meV per atom above another structure of this formula, one built by analogy with a form of Rb₄SnS₄, in space group P-43n."]}, "run_times": {"this_property": ["r²SCAN+rVV10 single point with electric field gradients (18 atoms, 54 k-points): 37 s on 4 vCPUs (Intel Xeon).", "r²SCAN+rVV10 single point (18 atoms, 54 k-points): 51 s on 4 vCPUs (Intel Xeon).", "Together these used 5.9 vCPU-minutes."]}}